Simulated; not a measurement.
{"material": "amorphous Nb₀.₇Ti₀.₃O₁.₄₃N₀.₆₁ on Si", "family": "amorphous insulators on silicon, germanium and other cubic channels", "design": {"channel": "Si", "host": "Nb", "guest": "Ti", "share": 0.3, "nitrogen": 0.3}, "what": "one periodic stack of amorphous Nb₀.₇Ti₀.₃O₁.₄₃N₀.₆₁ and Si(001), with two interfaces", "formula": "Nb28Ti12N28O68Si88", "method": "A stack is periodic, with two abrupt interfaces on Si(001), and has no native oxide, interlayer, hydrogen or fixed charge. The insulator has just enough extra anions to take the electrons of the faces' cut bonds. The insulator was melted and quenched between the faces by the learned potential PET-MAD, with every mass set to 25 u, under restraints that keep the channel whole, its back bonds free of anions, the anions apart and the film unpolarised. Then r²SCAN relaxed it for up to about eight steps at one k-point, with the channel's inner planes held, and lined up the two sides by the potentials at their atoms. The insulator's edges are medians over 6 cells of the glass alone, which PET-MAD quenched and r²SCAN relaxed. They are from PBE0 with 1/ε∞ of exact exchange, in one snapshot of PET-MAD's zero-point and 300 K vibrations. The channel's edges are HSE06's at r²SCAN's lattice, with the valence edge raised as spin–orbit coupling raises r²SCAN's. The code is our DFT code, but for the channel's lattice and spin–orbit shift and the glass's ε∞, which are VASP's.", "check_against_measurements": {"summary": "This method failed its check, against internal photoemission from one group on 12 channels and photoemission from seven groups on silicon. Between channels, a change in the insulator's conduction edge over the channel's valence edge was 0.68 eV off (root mean square), where 0.5 was allowed and predicting no change gives 0.70. A change of insulator was 0.69 eV off for electrons, against 0.64, and 0.87 for holes, against 0.92. Without silica, both were about twice as far off as predicting no change. Against internal photoemission, the conduction edges of insulators other than silica lay 0.5 eV too low on silicon, on average, and 0.5 eV too high on germanium. Barriers for holes were 0.7 eV too high on average, and Al₂O₃'s and HfO₂'s on silicon 0.9 to 2.3 eV too high. Nine of the alloy channels weren't compared, SiGe among them. The channel's gap, which the barrier for electrons subtracts, is unchecked, as are the density, the permittivity and the bonds.", "properties": {}}, "caveats": ["The potential feels no long-range field, and it sets where the ions near the interface end up, and so the interface's dipole. Melting eight pairs again in r²SCAN moved their mean barriers by up to 0.7 eV, and the standard errors leave that out.", "A stack has a gap if r²SCAN gives it over 0.3 eV at its one k-point. The others are averaged in, and the mean is unsound if they are the majority.", "By our own rule, a cell is partly crystallised if its cations' strongest Bragg peak is over half a perfect crystal's. Glassy ones have 0.15 to 0.4 of it, and some lie between.", "The hybrid's gaps of these glasses can miss those of real films by about 2 eV either way. Silica's is 9.9 eV against a measured 8.9 (Afanas'ev and Stesmans, 2000)."], "this_stack": {"electron_barrier_ev": null, "hole_barrier_ev": null, "r2scan_gap_at_one_k_point_ev": 0.061}, "mean_of_all_stacks": {"electron_barrier_ev": null, "hole_barrier_ev": null, "percent_with_a_gap": 20.0}, "partly_crystallised": false, "strongest_bragg_peak_of_the_cations": 0.181, "mean_atom_of_the_channel_faces": {"bonds_to_insulator_anions": 2.0, "bonds_to_insulator_cations": 0.062, "bonds_along_the_face": 0.0, "share_with_under_four_bonds": 0.0}, "largest_force_left_ev_angstrom": 0.166, "quench_ps": 14.1, "structure_from_learned_potential": {"lattice_angstrom": [[10.88, 0.0, 0.0], [0.0, 10.88, 0.0], [0.0, 0.0, 33.011]], "sites_fractional": [["Si", 0.9498, 0.9801, 0.4157], ["Si", 0.2664, 0.2719, 0.4109], ["Si", 0.0353, 0.5087, 0.4172], ["Si", 0.2427, 0.7176, 0.4176], ["Si", 0.5253, 0.0219, 0.4115], ["Si", 0.7192, 0.2397, 0.4169], ["Si", 0.4776, 0.4726, 0.4127], ["Si", 0.7477, 0.7706, 0.4098], ["Si", 0.1299, 0.3798, 0.3689], ["Si", 0.3733, 0.1237, 0.3724], ["Si", 0.1206, 0.8735, 0.3799], ["Si", 0.3762, 0.6218, 0.3714], ["Si", 0.6222, 0.3735, 0.3709], ["Si", 0.8663, 0.1317, 0.3732], ["Si", 0.626, 0.8845, 0.3665], ["Si", 0.8765, 0.6196, 0.3773], ["Si", 0.9991, 0.2506, 0.3312], ["Si", 0.2447, 0.9953, 0.3332], ["Si", 0.9997, 0.7488, 0.3337], ["Si", 0.2528, 0.5024, 0.3282], ["Si", 0.498, 0.2475, 0.3297], ["Si", 0.7533, 0.0078, 0.3279], ["Si", 0.4993, 0.7501, 0.33], ["Si", 0.7526, 0.5009, 0.332], ["Si", 0.125, 0.125, 0.2884], ["Si", 0.375, 0.375, 0.2884], ["Si", 0.125, 0.625, 0.2884], ["Si", 0.375, 0.875, 0.2884], ["Si", 0.625, 0.125, 0.2884], ["Si", 0.875, 0.375, 0.2884], ["Si", 0.625, 0.625, 0.2884], ["Si", 0.875, 0.875, 0.2884], ["Si", 0.0, 0.0, 0.2472], ["Si", 0.25, 0.25, 0.2472], ["Si", 0.0, 0.5, 0.2472], ["Si", 0.25, 0.75, 0.2472], ["Si", 0.5, 0.0, 0.2472], ["Si", 0.75, 0.25, 0.2472], ["Si", 0.5, 0.5, 0.2472], ["Si", 0.75, 0.75, 0.2472], ["Si", 0.125, 0.375, 0.206], ["Si", 0.375, 0.125, 0.206], ["Si", 0.125, 0.875, 0.206], ["Si", 0.375, 0.625, 0.206], ["Si", 0.625, 0.375, 0.206], ["Si", 0.875, 0.125, 0.206], ["Si", 0.625, 0.875, 0.206], ["Si", 0.875, 0.625, 0.206], ["Si", 0.0, 0.25, 0.1648], ["Si", 0.25, 0.0, 0.1648], ["Si", 0.0, 0.75, 0.1648], ["Si", 0.25, 0.5, 0.1648], ["Si", 0.5, 0.25, 0.1648], ["Si", 0.75, 0.0, 0.1648], ["Si", 0.5, 0.75, 0.1648], ["Si", 0.75, 0.5, 0.1648], ["Si", 0.125, 0.125, 0.1236], ["Si", 0.375, 0.375, 0.1236], ["Si", 0.125, 0.625, 0.1236], ["Si", 0.375, 0.875, 0.1236], ["Si", 0.625, 0.125, 0.1236], ["Si", 0.875, 0.375, 0.1236], ["Si", 0.625, 0.625, 0.1236], ["Si", 0.875, 0.875, 0.1236], ["Si", 0.996, 0.0013, 0.0814], ["Si", 0.2381, 0.2621, 0.0838], ["Si", 0.0015, 0.5009, 0.0798], ["Si", 0.247, 0.7508, 0.08], ["Si", 0.4936, 0.0051, 0.0836], ["Si", 0.7467, 0.2541, 0.0813], ["Si", 0.5018, 0.4973, 0.081], ["Si", 0.7525, 0.7476, 0.0854], ["Si", 0.1243, 0.3789, 0.0351], ["Si", 0.3592, 0.1336, 0.0464], ["Si", 0.1173, 0.8755, 0.0383], ["Si", 0.3732, 0.6204, 0.0401], ["Si", 0.6257, 0.3736, 0.0365], ["Si", 0.8662, 0.1263, 0.0403], ["Si", 0.6233, 0.8718, 0.0486], ["Si", 0.8724, 0.6296, 0.0414], ["Si", 0.004, 0.2305, 0.9969], ["Si", 0.2181, 0.0342, 0.0031], ["Si", 0.9627, 0.7781, 0.9976], ["Si", 0.285, 0.4786, 0.9934], ["Si", 0.4635, 0.2639, 0.0021], ["Si", 0.7476, 0.9787, 0.0037], ["Si", 0.5238, 0.7336, 0.0059], ["Si", 0.7331, 0.5311, 0.9971], ["Ti", 0.9371, 0.4565, 0.5086], ["Ti", 0.4672, 0.495, 0.7092], ["Nb", 0.658, 0.2569, 0.7555], ["O", 0.4733, 0.4749, 0.8948], ["Nb", 0.7271, 0.4333, 0.6703], ["N", 0.0953, 0.677, 0.6651], ["O", 0.536, 0.5034, 0.4583], ["O", 0.5834, 0.8757, 0.8344], ["O", 0.5048, 0.1522, 0.7595], ["O", 0.5844, 0.6064, 0.8229], ["N", 0.657, 0.3046, 0.9267], ["O", 0.3578, 0.4104, 0.7434], ["O", 0.9797, 0.2278, 0.6075], ["Nb", 0.8113, 0.3551, 0.9189], ["Nb", 0.3257, 0.1899, 0.6464], ["Nb", 0.4448, 0.6024, 0.8564], ["Ti", 0.0814, 0.964, 0.8147], ["O", 0.9755, 0.3092, 0.5303], ["O", 0.0423, 0.5572, 0.5421], ["O", 0.0749, 0.1, 0.8494], ["Ti", 0.4878, 0.324, 0.9207], ["N", 0.7925, 0.7786, 0.8836], ["Ti", 0.185, 0.4992, 0.6721], ["N", 0.013, 0.5574, 0.8802], ["Ti", 0.8973, 0.1686, 0.819], ["O", 0.502, 0.8928, 0.7549], ["O", 0.2158, 0.6809, 0.5693], ["N", 0.6196, 0.7399, 0.4391], ["Nb", 0.2453, 0.7842, 0.7754], ["N", 0.2862, 0.2801, 0.8108], ["O", 0.5885, 0.6481, 0.5832], ["O", 0.8552, 0.3236, 0.6875], ["N", 0.8067, 0.5122, 0.9513], ["O", 0.6232, 0.1266, 0.4261], ["Nb", 0.7964, 0.9717, 0.6885], ["Nb", 0.4426, 0.2088, 0.8192], ["Ti", 0.8796, 0.9108, 0.5971], ["N", 0.9648, 0.0651, 0.4596], ["O", 0.8647, 0.9894, 0.5489], ["O", 0.8917, 0.5785, 0.8016], ["N", 0.536, 0.6257, 0.7346], ["O", 0.8522, 0.8678, 0.429], ["Nb", 0.8789, 0.6445, 0.9133], ["O", 0.105, 0.6967, 0.7773], ["O", 0.9432, 0.0947, 0.6916], ["N", 0.9772, 0.719, 0.9502], ["O", 0.4479, 0.2286, 0.8758], ["O", 0.8428, 0.8209, 0.6471], ["Nb", 0.8522, 0.2083, 0.6426], ["N", 0.7723, 0.5354, 0.516], ["N", 0.6249, 0.3865, 0.7201], ["O", 0.9515, 0.8546, 0.8161], ["O", 0.9112, 0.847, 0.7196], ["Nb", 0.904, 0.7303, 0.7708], ["Ti", 0.2056, 0.4985, 0.5721], ["O", 0.9844, 0.0767, 0.7788], ["N", 0.734, 0.3127, 0.4633], ["O", 0.3785, 0.5139, 0.5855], ["O", 0.1313, 0.4686, 0.6173], ["O", 0.0446, 0.8683, 0.5955], ["O", 0.3298, 0.5669, 0.6783], ["O", 0.8101, 0.2693, 0.786], ["N", 0.1865, 0.2214, 0.4508], ["N", 0.0579, 0.354, 0.8066], ["Ti", 0.7174, 0.6773, 0.5476], ["O", 0.5767, 0.3713, 0.5448], ["N", 0.7974, 0.041, 0.6329], ["O", 0.8676, 0.7425, 0.5694], ["O", 0.34, 0.7441, 0.4546], ["O", 0.6349, 0.9002, 0.6867], ["Ti", 0.0453, 0.2256, 0.4742], ["Ti", 0.9851, 0.9867, 0.5088], ["O", 0.2155, 0.3456, 0.5489], ["O", 0.4827, 0.173, 0.9619], ["O", 0.1605, 0.9556, 0.6816], ["Nb", 0.5382, 0.0153, 0.7184], ["O", 0.4875, 0.956, 0.4552], ["O", 0.4801, 0.8195, 0.9688], ["N", 0.1706, 0.1967, 0.7314], ["O", 0.166, 0.9465, 0.7646], ["N", 0.3541, 0.8001, 0.627], ["N", 0.7109, 0.3218, 0.625], ["Nb", 0.053, 0.7355, 0.5556], ["O", 0.2199, 0.877, 0.8349], ["O", 0.8605, 0.8877, 0.9913], ["N", 0.3892, 0.7309, 0.8068], ["N", 0.7028, 0.0977, 0.7213], ["O", 0.6487, 0.7849, 0.5163], ["N", 0.3929, 0.3788, 0.9751], ["O", 0.1348, 0.6181, 0.4314], ["Nb", 0.1963, 0.3452, 0.7565], ["O", 0.3729, 0.3712, 0.4249], ["O", 0.2133, 0.1389, 0.6065], ["Nb", 0.5583, 0.7267, 0.778], ["O", 0.6245, 0.6341, 0.9893], ["O", 0.4144, 0.0778, 0.6818], ["Nb", 0.93, 0.4598, 0.8386], ["O", 0.889, 0.6159, 0.7264], ["Nb", 0.5051, 0.7947, 0.475], ["O", 0.8007, 0.0492, 0.8397], ["Nb", 0.6497, 0.4243, 0.494], ["N", 0.4551, 0.9787, 0.8972], ["Nb", 0.1083, 0.219, 0.5658], ["Nb", 0.4786, 0.9883, 0.9509], ["O", 0.5786, 0.311, 0.8061], ["Nb", 0.1774, 0.5146, 0.8996], ["O", 0.2614, 0.3301, 0.6671], ["Nb", 0.4102, 0.8925, 0.8499], ["O", 0.8281, 0.5684, 0.6514], ["O", 0.4204, 0.7781, 0.5351], ["N", 0.1747, 0.3464, 0.8968], ["N", 0.4526, 0.2548, 0.614], ["O", 0.6564, 0.0056, 0.9659], ["Nb", 0.7609, 0.8712, 0.839], ["O", 0.7881, 0.4772, 0.8723], ["O", 0.112, 0.1289, 0.9862], ["O", 0.9283, 0.2748, 0.9569], ["N", 0.9965, 0.4206, 0.4584], ["O", 0.2236, 0.5517, 0.9543], ["O", 0.0536, 0.8225, 0.5089], ["Ti", 0.0784, 0.0591, 0.725], ["Nb", 0.538, 0.391, 0.6011], ["Nb", 0.4115, 0.6998, 0.5835], ["N", 0.0978, 0.1044, 0.525], ["O", 0.2955, 0.777, 0.7206], ["O", 0.9108, 0.283, 0.8662], ["Nb", 0.9242, 0.6936, 0.6768], ["O", 0.3052, 0.9921, 0.9664], ["N", 0.7439, 0.7758, 0.785], ["O", 0.4318, 0.738, 0.8874], ["O", 0.5528, 0.487, 0.6528], ["O", 0.3965, 0.04, 0.8197], ["Nb", 0.2298, 0.8036, 0.6681], ["O", 0.2704, 0.5558, 0.8539], ["O", 0.1168, 0.4617, 0.7209], ["Nb", 0.1475, 0.263, 0.8468]]}, "structure_after_r2scan": {"lattice_angstrom": [[10.88, 0.0, 0.0], [0.0, 10.88, 0.0], [0.0, 0.0, 33.011]], "sites_fractional": [["Si", 0.9575, 0.9768, 0.4155], ["Si", 0.2707, 0.2716, 0.4091], ["Si", 0.0377, 0.508, 0.4158], ["Si", 0.2452, 0.715, 0.4156], ["Si", 0.5302, 0.0196, 0.4105], ["Si", 0.7237, 0.2368, 0.4152], ["Si", 0.4808, 0.4711, 0.4111], ["Si", 0.7533, 0.7708, 0.4081], ["Si", 0.1317, 0.3783, 0.368], ["Si", 0.3762, 0.1209, 0.3723], ["Si", 0.1246, 0.8719, 0.3793], ["Si", 0.3796, 0.6207, 0.3704], ["Si", 0.6256, 0.3722, 0.37], ["Si", 0.872, 0.1295, 0.3733], ["Si", 0.6286, 0.883, 0.3655], ["Si", 0.879, 0.6182, 0.3768], ["Si", 0.0002, 0.2503, 0.3306], ["Si", 0.2461, 0.9954, 0.3327], ["Si", 0.0011, 0.7484, 0.3333], ["Si", 0.2539, 0.5026, 0.3278], ["Si", 0.4985, 0.2468, 0.3296], ["Si", 0.7546, 0.0087, 0.3278], ["Si", 0.5004, 0.7505, 0.3293], ["Si", 0.7536, 0.5013, 0.3314], ["Si", 0.125, 0.125, 0.2884], ["Si", 0.375, 0.375, 0.2884], ["Si", 0.125, 0.625, 0.2884], ["Si", 0.375, 0.875, 0.2884], ["Si", 0.625, 0.125, 0.2884], ["Si", 0.875, 0.375, 0.2884], ["Si", 0.625, 0.625, 0.2884], ["Si", 0.875, 0.875, 0.2884], ["Si", 0.0, 0.0, 0.2472], ["Si", 0.25, 0.25, 0.2472], ["Si", 0.0, 0.5, 0.2472], ["Si", 0.25, 0.75, 0.2472], ["Si", 0.5, 0.0, 0.2472], ["Si", 0.75, 0.25, 0.2472], ["Si", 0.5, 0.5, 0.2472], ["Si", 0.75, 0.75, 0.2472], ["Si", 0.125, 0.375, 0.206], ["Si", 0.375, 0.125, 0.206], ["Si", 0.125, 0.875, 0.206], ["Si", 0.375, 0.625, 0.206], ["Si", 0.625, 0.375, 0.206], ["Si", 0.875, 0.125, 0.206], ["Si", 0.625, 0.875, 0.206], ["Si", 0.875, 0.625, 0.206], ["Si", 0.0, 0.25, 0.1648], ["Si", 0.25, 0.0, 0.1648], ["Si", 0.0, 0.75, 0.1648], ["Si", 0.25, 0.5, 0.1648], ["Si", 0.5, 0.25, 0.1648], ["Si", 0.75, 0.0, 0.1648], ["Si", 0.5, 0.75, 0.1648], ["Si", 0.75, 0.5, 0.1648], ["Si", 0.125, 0.125, 0.1236], ["Si", 0.375, 0.375, 0.1236], ["Si", 0.125, 0.625, 0.1236], ["Si", 0.375, 0.875, 0.1236], ["Si", 0.625, 0.125, 0.1236], ["Si", 0.875, 0.375, 0.1236], ["Si", 0.625, 0.625, 0.1236], ["Si", 0.875, 0.875, 0.1236], ["Si", 0.9977, 0.0002, 0.0816], ["Si", 0.2399, 0.2602, 0.0833], ["Si", 0.0036, 0.4987, 0.0797], ["Si", 0.2499, 0.7488, 0.08], ["Si", 0.4962, 0.002, 0.0834], ["Si", 0.7498, 0.2519, 0.081], ["Si", 0.504, 0.4958, 0.0805], ["Si", 0.7531, 0.7464, 0.0853], ["Si", 0.1254, 0.3758, 0.0339], ["Si", 0.3635, 0.1317, 0.0461], ["Si", 0.1218, 0.8762, 0.0386], ["Si", 0.3762, 0.6189, 0.0387], ["Si", 0.6315, 0.3723, 0.0357], ["Si", 0.868, 0.1225, 0.0396], ["Si", 0.6248, 0.869, 0.0474], ["Si", 0.8752, 0.6289, 0.0416], ["Si", 0.0063, 0.2249, 0.9962], ["Si", 0.2221, 0.0347, 0.0031], ["Si", 0.9674, 0.7785, 0.9997], ["Si", 0.2895, 0.4722, 0.9935], ["Si", 0.4716, 0.2597, 0.0022], ["Si", 0.7521, 0.9733, 0.003], ["Si", 0.5292, 0.7288, 0.0044], ["Si", 0.7393, 0.5313, 0.9964], ["Ti", 0.9422, 0.4514, 0.5074], ["Ti", 0.4712, 0.4839, 0.7068], ["Nb", 0.6757, 0.2396, 0.7489], ["O", 0.431, 0.4662, 0.8955], ["Nb", 0.7267, 0.4256, 0.6677], ["N", 0.1089, 0.6605, 0.6618], ["O", 0.5403, 0.5021, 0.4569], ["O", 0.6136, 0.8494, 0.8391], ["O", 0.526, 0.1369, 0.753], ["O", 0.5935, 0.5754, 0.8203], ["N", 0.654, 0.3175, 0.9228], ["O", 0.3637, 0.4092, 0.7448], ["O", 0.9786, 0.2291, 0.6059], ["Nb", 0.8157, 0.354, 0.9184], ["Nb", 0.3394, 0.1886, 0.65], ["Nb", 0.4495, 0.5871, 0.8514], ["Ti", 0.0998, 0.9569, 0.8091], ["O", 0.9848, 0.3047, 0.529], ["O", 0.0526, 0.5513, 0.5398], ["O", 0.0889, 0.0851, 0.8467], ["Ti", 0.485, 0.3152, 0.9208], ["N", 0.8376, 0.7631, 0.8807], ["Ti", 0.1987, 0.4917, 0.6703], ["N", 0.05, 0.5398, 0.8833], ["Ti", 0.9165, 0.1598, 0.8156], ["O", 0.5535, 0.875, 0.7543], ["O", 0.2268, 0.6726, 0.568], ["N", 0.6243, 0.7382, 0.4367], ["Nb", 0.2729, 0.7794, 0.7729], ["N", 0.3053, 0.2369, 0.8019], ["O", 0.6002, 0.6418, 0.581], ["O", 0.8502, 0.3102, 0.6858], ["N", 0.8159, 0.5094, 0.95], ["O", 0.6271, 0.125, 0.4247], ["Nb", 0.8159, 0.9542, 0.6835], ["Nb", 0.4701, 0.1886, 0.8164], ["Ti", 0.8896, 0.9053, 0.5918], ["N", 0.9782, 0.0587, 0.4601], ["O", 0.8715, 0.9813, 0.5435], ["O", 0.9392, 0.56, 0.8012], ["N", 0.5539, 0.6094, 0.7312], ["O", 0.8565, 0.8674, 0.4279], ["Nb", 0.914, 0.6325, 0.9146], ["O", 0.1353, 0.6886, 0.769], ["O", 0.9597, 0.0741, 0.6885], ["N", 0.9949, 0.7104, 0.9541], ["O", 0.4613, 0.2221, 0.8716], ["O", 0.8671, 0.8094, 0.6425], ["Nb", 0.8506, 0.1994, 0.6399], ["N", 0.7776, 0.5306, 0.5135], ["N", 0.625, 0.3714, 0.7156], ["O", 0.9774, 0.8405, 0.81], ["O", 0.9222, 0.8266, 0.7161], ["Nb", 0.9293, 0.7059, 0.7689], ["Ti", 0.2158, 0.4909, 0.5701], ["O", 0.0145, 0.0694, 0.7739], ["N", 0.7402, 0.3093, 0.4619], ["O", 0.3888, 0.5054, 0.5827], ["O", 0.1489, 0.4473, 0.616], ["O", 0.0563, 0.8707, 0.5875], ["O", 0.3323, 0.5845, 0.6809], ["O", 0.8297, 0.2437, 0.778], ["N", 0.1875, 0.2228, 0.4486], ["N", 0.079, 0.3277, 0.8044], ["Ti", 0.7282, 0.6722, 0.5447], ["O", 0.5813, 0.3591, 0.5421], ["N", 0.812, 0.0291, 0.6279], ["O", 0.8811, 0.7365, 0.5645], ["O", 0.3432, 0.7413, 0.4527], ["O", 0.6533, 0.8855, 0.6806], ["Ti", 0.0523, 0.2227, 0.4748], ["Ti", 0.0041, 0.9795, 0.5085], ["O", 0.2227, 0.3412, 0.5453], ["O", 0.4909, 0.171, 0.9605], ["O", 0.1742, 0.9275, 0.6793], ["Nb", 0.5574, 0.9949, 0.7145], ["O", 0.4923, 0.9524, 0.4539], ["O", 0.4841, 0.8137, 0.9664], ["N", 0.2001, 0.1816, 0.7187], ["O", 0.1895, 0.9398, 0.7601], ["N", 0.3689, 0.7874, 0.6256], ["N", 0.7144, 0.3129, 0.6215], ["Nb", 0.0675, 0.7303, 0.5521], ["O", 0.2507, 0.875, 0.8284], ["O", 0.8638, 0.8833, 0.9883], ["N", 0.4156, 0.7175, 0.8034], ["N", 0.7192, 0.084, 0.7138], ["O", 0.6569, 0.777, 0.5136], ["N", 0.399, 0.373, 0.9749], ["O", 0.1385, 0.6154, 0.4299], ["Nb", 0.2122, 0.3217, 0.7517], ["O", 0.3759, 0.3708, 0.4236], ["O", 0.2145, 0.1544, 0.6126], ["Nb", 0.5839, 0.7031, 0.7764], ["O", 0.6292, 0.6305, 0.9861], ["O", 0.4315, 0.0631, 0.6787], ["Nb", 0.9651, 0.4475, 0.842], ["O", 0.9108, 0.5967, 0.7239], ["Nb", 0.5094, 0.7892, 0.4725], ["O", 0.8277, 0.0319, 0.834], ["Nb", 0.6538, 0.4196, 0.4918], ["N", 0.4566, 0.9718, 0.8961], ["Nb", 0.1157, 0.2198, 0.5669], ["Nb", 0.4831, 0.9829, 0.951], ["O", 0.6045, 0.2888, 0.8015], ["Nb", 0.2227, 0.4861, 0.8968], ["O", 0.3166, 0.3486, 0.6681], ["Nb", 0.4375, 0.8776, 0.8503], ["O", 0.8319, 0.5588, 0.6506], ["O", 0.43, 0.7664, 0.5333], ["N", 0.2053, 0.3191, 0.8925], ["N", 0.4593, 0.2346, 0.6108], ["O", 0.6598, 0.0004, 0.9648], ["Nb", 0.789, 0.8527, 0.8375], ["O", 0.8184, 0.4774, 0.8713], ["O", 0.1155, 0.1257, 0.9839], ["O", 0.9281, 0.2672, 0.9555], ["N", 0.0007, 0.4188, 0.4573], ["O", 0.2331, 0.5363, 0.9518], ["O", 0.0709, 0.8141, 0.5046], ["Ti", 0.1021, 0.0418, 0.7186], ["Nb", 0.5432, 0.3728, 0.598], ["Nb", 0.4262, 0.6888, 0.5813], ["N", 0.1108, 0.1019, 0.5271], ["O", 0.3394, 0.7928, 0.7202], ["O", 0.9152, 0.2746, 0.862], ["Nb", 0.939, 0.6803, 0.6742], ["O", 0.3127, 0.992, 0.9665], ["N", 0.7698, 0.7439, 0.786], ["O", 0.4437, 0.7212, 0.8842], ["O", 0.5543, 0.4749, 0.6497], ["O", 0.4531, 0.0189, 0.8157], ["Nb", 0.2576, 0.7772, 0.6688], ["O", 0.2788, 0.5433, 0.8437], ["O", 0.1275, 0.4368, 0.7161], ["Nb", 0.1774, 0.2385, 0.8418]]}, "definitions": "The barrier for holes is the channel's valence edge less the insulator's, and that for electrons is the insulator's conduction edge less the channel's. By our own rule, the glass's valence edge passes over one filled level for every 20 anions, which in oxides usually puts it 0.2 to 0.7 eV under the highest, and with nitrogen can put it further. Its conduction edge passes over up to as many empty levels that are spread over fewer than ten atoms.", "notes_on_the_results": {"why_null": "Most of this design's stacks have no gap, so charge can cross their interfaces and pin the line-up. The mean barriers are left null, as are those of each stack with no gap."}, "run_times": ["r²SCAN and HSE06 on the channel's crystal in our DFT code (8 atoms): 26 s on 16 vCPUs (Intel Xeon).", "melt, quench and vibrations of the glass with PET-MAD, 6 runs (104 atoms): 1,913 to 2,524 s each on 4 vCPUs (AMD EPYC).", "r²SCAN relaxation of the glass in our DFT code, 6 runs (104 atoms): 261 to 782 s each on 16 vCPUs (AMD EPYC, Intel Xeon).", "levels of the glass in our DFT code, once with HSE06 and twice with dielectric-dependent PBE0, 6 runs (104 atoms): 285 to 558 s each on 16 vCPUs (AMD EPYC, Intel Xeon).", "melt and quench of the insulator on the channel with PET-MAD, 10 runs (224 atoms): 581 to 1,327 s each on 16 vCPUs (AMD EPYC, Intel Xeon).", "r²SCAN relaxation of the stack in our DFT code, 10 runs (224 atoms): 144 to 467 s each on 16 vCPUs (AMD EPYC, Intel Xeon)."]}